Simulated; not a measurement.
{"formula": "CaWON2", "space_group": "P1", "property": "electric field gradients and quadrupole couplings", "method": {"name": "r²SCAN", "program": "dft", "known_error": "In our tests on 74 crystals, 83 quadrupole couplings of various elements lay typically 10% from the measured ones, and within 25% four times in five, though small ones can be far off."}, "notes": ["The gradients are for atoms at rest. Vzz is the tensor's principal value of largest size. A coupling is the size of eQVzz/h, for the isotope's tabulated quadrupole moment Q (Stone, IAEA, INDC(NDS)-0833, 2021). A site's number counts its element's sites in the structure's order.", "Spin–orbit coupling is left out, which can move the gradients at and beside W. In our tests it moved some heavy elements' by next to nothing, and Bi's in Bi₂Se₃ by over half.", "We haven't compared a gradient at W1, W2, W3 and W4 with measurement, so the known error doesn't cover it."], "caution": "Some of these results are doubtful; see the notes after them.", "values": {"sites": {"Ca1": {"Vzz_1e21_V_per_m2": -3.37, "asymmetry": 0.28, "isotope": "43Ca", "quadrupole_coupling_size_MHz": 3.33, "highest_NQR_line_MHz": 0.707}, "Ca2": {"Vzz_1e21_V_per_m2": 1.87, "asymmetry": 0.9, "isotope": "43Ca", "quadrupole_coupling_size_MHz": 1.84, "highest_NQR_line_MHz": 0.36}, "Ca3": {"Vzz_1e21_V_per_m2": -3.53, "asymmetry": 0.58, "isotope": "43Ca", "quadrupole_coupling_size_MHz": 3.48, "highest_NQR_line_MHz": 0.719}, "Ca4": {"Vzz_1e21_V_per_m2": -1.38, "asymmetry": 0.72, "isotope": "43Ca", "quadrupole_coupling_size_MHz": 1.36, "highest_NQR_line_MHz": 0.275}, "W1": {"Vzz_1e21_V_per_m2": 10.7, "asymmetry": 0.39}, "W2": {"Vzz_1e21_V_per_m2": 13.0, "asymmetry": 0.47}, "W3": {"Vzz_1e21_V_per_m2": 19.1, "asymmetry": 0.84}, "W4": {"Vzz_1e21_V_per_m2": 20.7, "asymmetry": 0.23}, "O1": {"Vzz_1e21_V_per_m2": 4.51, "asymmetry": 0.41, "isotope": "17O", "quadrupole_coupling_size_MHz": 2.79, "highest_NQR_line_MHz": 0.812}, "O2": {"Vzz_1e21_V_per_m2": 5.05, "asymmetry": 0.04, "isotope": "17O", "quadrupole_coupling_size_MHz": 3.13, "highest_NQR_line_MHz": 0.937}, "O3": {"Vzz_1e21_V_per_m2": 5.11, "asymmetry": 0.14, "isotope": "17O", "quadrupole_coupling_size_MHz": 3.16, "highest_NQR_line_MHz": 0.944}, "O4": {"Vzz_1e21_V_per_m2": 4.41, "asymmetry": 0.35, "isotope": "17O", "quadrupole_coupling_size_MHz": 2.73, "highest_NQR_line_MHz": 0.8}, "N1": {"Vzz_1e21_V_per_m2": 2.42, "asymmetry": 0.35, "Vzz_axis": "at 83° to its shortest bond (to W)", "isotope": "14N", "quadrupole_coupling_size_MHz": 1.19, "highest_NQR_line_MHz": 1.0}, "N2": {"Vzz_1e21_V_per_m2": 2.41, "asymmetry": 0.7, "Vzz_axis": "at 90° to its shortest bond (to W)", "isotope": "14N", "quadrupole_coupling_size_MHz": 1.19, "highest_NQR_line_MHz": 1.1}, "N3": {"Vzz_1e21_V_per_m2": -2.22, "asymmetry": 0.63, "Vzz_axis": "towards a neighbouring W", "isotope": "14N", "quadrupole_coupling_size_MHz": 1.1, "highest_NQR_line_MHz": 0.997}, "N4": {"Vzz_1e21_V_per_m2": -2.85, "asymmetry": 0.75, "Vzz_axis": "towards a neighbouring W", "isotope": "14N", "quadrupole_coupling_size_MHz": 1.41, "highest_NQR_line_MHz": 1.32}, "N5": {"Vzz_1e21_V_per_m2": -3.62, "asymmetry": 0.45, "Vzz_axis": "towards a neighbouring W", "isotope": "14N", "quadrupole_coupling_size_MHz": 1.79, "highest_NQR_line_MHz": 1.54}, "N6": {"Vzz_1e21_V_per_m2": 2.2, "asymmetry": 0.33, "Vzz_axis": "at 86° to its shortest bond (to W)", "isotope": "14N", "quadrupole_coupling_size_MHz": 1.09, "highest_NQR_line_MHz": 0.906}, "N7": {"Vzz_1e21_V_per_m2": 2.3, "asymmetry": 0.66, "Vzz_axis": "at 83° to its shortest bond (to W)", "isotope": "14N", "quadrupole_coupling_size_MHz": 1.14, "highest_NQR_line_MHz": 1.04}, "N8": {"Vzz_1e21_V_per_m2": 1.83, "asymmetry": 0.72, "Vzz_axis": "at 85° to its shortest bond (to W)", "isotope": "14N", "quadrupole_coupling_size_MHz": 0.903, "highest_NQR_line_MHz": 0.839}}}, "structure": {"cell": {"a": 5.516, "b": 5.533, "c": 9.632, "alpha": 74.29, "beta": 73.61, "gamma": 60.7}, "sites": [["Ca", "1a", 0, 0, 0], ["Ca", "1a", 0.2383, 0.2488, 0.2526], ["Ca", "1a", 0.4919, 0.49, 0.4991], ["Ca", "1a", 0.7449, 0.7788, 0.7348], ["W", "1a", 0.0939, 0.1504, 0.6344], ["W", "1a", 0.3542, 0.3984, 0.8727], ["W", "1a", 0.6291, 0.6328, 0.1173], ["W", "1a", 0.8778, 0.8561, 0.3672], ["O", "1a", 0.0791, 0.9032, 0.5303], ["O", "1a", 0.5181, 0.0271, 0.5312], ["O", "1a", 0.5618, 0.3766, 0.0441], ["O", "1a", 0.7846, 0.2494, 0.3019], ["N", "1a", 0.0203, 0.4843, 0.0339], ["N", "1a", 0.2112, 0.3155, 0.7521], ["N", "1a", 0.232, 0.717, 0.255], ["N", "1a", 0.2987, 0.7505, 0.7863], ["N", "1a", 0.487, 0.9447, 0.992], ["N", "1a", 0.6839, 0.8099, 0.2595], ["N", "1a", 0.7647, 0.2073, 0.7671], ["N", "1a", 0.9605, 0.4802, 0.502]], "relaxed_in": "r²SCAN", "starting_structure": "a calculated one from the Open Quantum Materials Database"}, "ground_state": {"method": "r²SCAN", "program": "dft", "energy_above_hull_meV_per_atom": 0, "magnetic_order": "none"}, "notes_on_the_results": {"notes": ["By Löwdin's projections, N1's p orbital along the axis of Vzz holds 1.36 electrons, and the two across it 1.44 each on average; N4's p orbital along the axis of Vzz holds 1.43 electrons, and the two across it 1.36 each on average; N5's p orbital along the axis of Vzz holds 1.42 electrons, and the two across it 1.33 each on average. These counts move charge from anions to cations, so they compare only between sites with like neighbours, and to about 0.03 electron. In our tests an imbalance of under 0.2 electron followed the gradient poorly.", "Where the asymmetry is near 1, Vzz's sign and axis say little.", "The remaining notes are on the crystal's structure and ground state.", "At its size, the gap in r²SCAN is typically 20 to 40% too narrow, by our tests, and can be under half the real one."]}, "run_times": {"this_property": ["r²SCAN single point with electric field gradients (20 atoms, 168 k-points): 16 s on 16 vCPUs (AMD EPYC).", "r²SCAN single point (20 atoms, 168 k-points): 41 s on 16 vCPUs (AMD EPYC).", "Together these used 15 vCPU-minutes."]}}